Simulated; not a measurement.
{"formula": "Ca2YIrO6", "space_group": "P2_1/c", "property": "surface energy and work function", "of": {"face": "(0 0 1)", "terminations": ["O, with 2 Ca at 0.15 Å beneath it as cut", "2 O, with YIr at 0.46 Å beneath it as cut"]}, "method": {"name": "r²SCAN on a slab", "program": "dft", "known_error": "In our r²SCAN tests on four faces of Fe and Ni, work functions were 0.25 to 1.0 eV too low, and Fe's mean surface energy matched measurement; other magnets' are untested."}, "notes": ["The slab was started in the crystal's magnetic order, and no other was tried at the face.", "The surface stress is rough: in our test on one face of a metal, it went from 0.8 to 1.9 N/m with the mesh and the thickness.", "The moments are sizes, for each element's outermost atoms, however deep those lie. Each is within a sphere whose radius is about 0.4 of its atom's shortest bond, so a change in that bond at the face changes the value by that alone.", "The cut breaks 18.7 Ca–O (2.36 to 2.87 Å), 3.1 Ir–O (1.97 Å) and 3.1 Y–O (2.23 Å) bonds per nm², for the two new faces together.", "The slab's two sides differ, so its energy and stress are their means, and any pair of numbers is in the order of the terminations.", "The slab is bare and stoichiometric. A learned potential (PET-OMat) chose its cut and starting positions, from which r²SCAN relaxed it, with its middle held. A reconstruction may have been missed, and no other thickness was tried.", "The values leave out spin–orbit coupling.", "The remaining notes are on the crystal's structure and ground state.", "Without a U, r²SCAN can turn an insulating oxide or halide with moments into a metal.", "The magnetic orders were compared without spin–orbit coupling, which is strong on Ir, and can change which is lowest.", "r²SCAN can give a metal moments that are too large, or that the real one lacks, and can choose the wrong order."], "caution": "The crystal's structure or ground state is in some doubt; see the notes after the results.", "values": {"mean_surface_energy_J_per_m2": 1.27, "work_function_eV": [3.29, 4.02], "mean_tensile_surface_stress_averaged_over_directions_N_per_m": -0.3, "outer_atoms_move_out_from_slab_middle_A": [{"O": -0.06}, {"O": {"least": -0.24, "greatest": -0.07}}], "moment_within_spheres_of_topmost_atoms_μB": [{"Ir": 0.83}, {"Ir": 0.74}], "their_moment_within_spheres_in_the_crystal_μB": [{"Ir": 0.86}, {"Ir": 0.86}]}, "structure": {"cell": {"a": 5.552, "b": 5.776, "c": 9.64, "beta": 124.23}, "sites": [["Ca", "4e", 0.2688, 0.0582, 0.7504], ["Y", "2a", 0, 0, 0], ["Ir", "2d", 0.5, 0, 0.5], ["O", "4e", 0.1583, 0.0423, 0.2684], ["O", "4e", 0.2686, 0.6869, 0.0542], ["O", "4e", 0.3811, 0.2161, 0.0617]], "relaxed_in": "r²SCAN", "starting_structure": "a calculated one from the Alexandria database", "slab": {"atoms": 40, "thickness_A": 15.9, "surface_cell": {"a": 5.55, "b": 5.78, "gamma": 90.0}}}, "ground_state": {"method": "r²SCAN", "program": "dft", "energy_above_hull_meV_per_atom": 43, "magnetic_order": "ferromagnetic"}, "notes_on_the_results": {"notes": ["The remaining notes are on the crystal's structure and ground state.", "Spin–orbit coupling takes the ground state's density of states at the Fermi level from 0.28 to 0.21 per eV per atom.", "By the formula's charges, its Ir has four 5d electrons, and in an octahedron spin–orbit coupling usually leaves such an ion with no moment (J = 0). So the real crystal may well have no moments on Ir, and no order of them. In our tests K₂OsBr₆ and Ba₂YIrO₆ kept their moments even with the coupling, though both are really non-magnetic (Warzanowski et al., doi:10.1103/PhysRevB.108.125120, 2023; and Hammerath et al., arXiv:1707.06027, 2017)."]}, "run_times": {"this_property": ["The learned potential PET-OMat, first guess at the structure, which DFT may not use (20 atoms): 10 s on 4 vCPUs (AMD EPYC).", "The learned potential PET-OMat, screening and relaxations of candidate slabs, 3 runs (at most 96 atoms): from 98 s (1 face) to 11 min (14 faces) on 16 vCPUs (AMD EPYC), summing to 14 min.", "r²SCAN relaxation in a fixed cell, 4 runs (40 atoms, spin-polarised, cell with vacuum): from 90 s (35 k-points, 6 steps) to 7.7 min (49 k-points, 7 steps) on 16 vCPUs, summing to 17 min.", "r²SCAN single point, 7 runs (spin-polarised): from 39 s (20 atoms, 840 k-points) to 8.0 min (40 atoms, 100 k-points, cell with vacuum) on 16 vCPUs, summing to 19 min.", "r²SCAN single point with band energies (40 atoms, 70 k-points, bands at 29 k-points, spin-polarised, cell with vacuum): 2.5 min on 16 vCPUs (AMD EPYC).", "Together these used 14 vCPU-hours.", "These runs were for 4 cuts of its faces together."]}}